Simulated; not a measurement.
{"formula": "MoCo2Zn", "space_group": "P4/mmm", "property": "magnetocrystalline anisotropy and orbital moments", "method": {"name": "r²SCAN with spin–orbit coupling, in the projected form, by second variation, summed by tetrahedra", "program": "dft", "known_error": "On 20 ferromagnetic metals in our tests, given their measured structures and orders, it had the measured easy direction for 16 and the anisotropy constant within a factor of two for 10, but another order can reverse its sign. r²SCAN has no unique form for spins that can tilt. On 60 random magnets with small cells, in the DFT code but with smearing, older PAW data and coarser k-meshes, the spin–orbit part in its multicollinear form, which we trust less, differed from the projected form's by a median of 21%, and had the other sign for 6. In the projected form, second variation came within 10% of self-consistent runs for 56 of the 58 of those that had both."}, "notes": ["In the calculated order, spins are opposed in all of the Co–Co pairs at 2.77 Å and in none at 3.21 Å. The real crystal's pattern can be another.", "The anisotropy is for 0 K, and includes the dipolar energy. We haven't tested the orbital moments against measurements.", "The remaining notes are on the crystal's structure and ground state.", "r²SCAN puts the magnetic metals Cr, Fe and Co too low in energy beside many of their compounds, so one that has been made can seem unstable, most of all where that element is among its competing phases.", "r²SCAN can give a metal moments that are too large, or that the real one lacks, and can choose the wrong order."], "values": {"anisotropy_constant_MJ_per_m3": 0.71, "anisotropy_energy_meV_per_magnetic_atom": 0.11, "easy_axis": "c", "direction_is_clear_of_the_k_point_error": true, "orbital_moments_μB": {"spins along c": {"Co": 0.077}, "spins along a": {"Co": 0.073}}}, "structure": {"cell": {"a": 2.769, "c": 6.578}, "sites": [["Mo", "1a", 0, 0, 0], ["Co", "2h", 0.5, 0.5, 0.2561], ["Zn", "1b", 0, 0, 0.5]], "relaxed_in": "r²SCAN", "starting_structure": "a calculated one from the Alexandria database"}, "ground_state": {"method": "r²SCAN", "program": "dft", "energy_above_hull_meV_per_atom": 72, "magnetic_order": "antiferromagnetic"}, "notes_on_the_results": {"notes": ["Spin–orbit coupling is added to the collinear state by second variation. In r²SCAN the spin moments within atomic spheres are Co ±1.57 μB.", "The easy axis is c. Spins at right angles to it, along a, cost 0.112 meV per magnetic atom more, so K = 0.71 MJ/m³, to within about 0.01 from the k-points and how they are summed.", "In meV per magnetic atom, the energy along a less that along c is made of +0.097 from spin–orbit coupling in second variation with smearing, +0.003 from removing the smearing and +0.012 from the dipolar fields between the atoms (without a sample's shape). Half the change in each element's spin–orbit energy is Mo +0.003, Co +0.082, Zn +0.010. That splits what two elements cause together equally between them, and would add up to the first part if second order were exact.", "Orbital moments are means over a site's atoms, projected on orthogonalised (Löwdin) atomic orbitals, in second variation, and positive where parallel to the atom's spin.", "The dipolar part is summed over the spin density of the run without spin–orbit coupling. It leaves out each atom's field on itself, taking an atom to be all the points that lie nearest to it. With touching spheres as the atoms, it would be +0.010 meV per magnetic atom, in place of +0.012.", "In its projected form, r²SCAN sees the spin density only along the direction that is being tested, so a tilt of the spins away from that direction has no exchange field.", "The finest k-mesh has 4,096 points. The directions' energies are summed on it by tetrahedra, which have no smearing but converge more slowly with the k-mesh. The density, the spin and orbital moments and the elements' shares have a Gaussian smearing of 0.1 eV. The PAW data and the cutoff, of 561 eV, are the defaults of the DFT code."]}, "run_times": {"this_property": ["r²SCAN single point (8 atoms, 512 k-points, spin-polarised): 30 s on 4 vCPUs (Intel Xeon).", "NumPy and SciPy, dipolar sum over the spin density: 4 s on 4 vCPUs (Intel Xeon).", "r²SCAN single point with force-theorem magnetic anisotropy, continued from the converged state, 2 runs (8 atoms, 512 k-points, spin-polarised): 82 s and 4.1 min (4,096-point k-mesh for the non-self-consistent bands) on 4 vCPUs (Intel Xeon).", "Together these used 24 vCPU-minutes."]}}